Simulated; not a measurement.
{"formula": "BaSrZnWO6", "space_group": "F-43m", "property": "orbital make-up of the electronic states", "method": {"name": "r²SCAN, with Löwdin's projections of the states", "program": "our DFT code", "known_error": "In our tests on 61 crystals, our DFT code and VASP agreed within 0.05 eV on a centre and 1 point on a share nine times in ten, but another choice of orbitals often changes a share by 10 to 60% of itself, and typically moves a centre by 0.1 eV, or by 0.3 for an early metal's d and 0.7 for a metal's p."}, "notes": ["Our DFT code projects the states on free atoms' orbitals, made orthogonal by Löwdin's method, and our own script averages over energy, so counts and shares are approximate.", "A shell's centre is the mean energy of the middle 80% of its filled states, over all its element's atoms, and its marks are the means around their 10% and 90% points. Its count includes its share of the bonds, so a formally empty shell has one too.", "What a shell has below the lowest energy that is counted, as in the 2s bands of N, O and F, is left out, so its count can be short.", "In our tests against measurement (in arXiv:1505.05245 and arXiv:2007.11150), r²SCAN put the d states of Zn and Cd 1.6 to 3.2 eV too high.", "Energies are from the valence-band top, and states are counted down to −12 eV, or −17 for Ba 5p and Zn 3d. A shell may have gaps between its marks, so its centre is a mean and needn't be a level. Weight in a distant band can pull a mark far out, and the centre too.", "The shares of the highest filled and the lowest empty state are means over any states that are degenerate with them. Those within 0.3 eV can differ, since a flatter band nearby can outweigh that state.", "The rest of the states lies in shells that aren't named, such as most elements' outer s, or in no orbital, as between the atoms. Most metals' empty p shells aren't projected on, so their neighbours' counts and shares take in part of that weight.", "The empty d shells of Ba and Sr are projected on for the shares, and not for the counts.", "The d shells of Ba and Sr are wide enough to take in part of the neighbours' states, so their weight in the filled states can be too high.", "These states are calculated without spin–orbit coupling, which would split Ba 5p and W 5d.", "The remaining notes are on the crystal's structure and ground state.", "In a wide-gap oxide of Ti, V, Nb, Ta, Mo or W, the gap in r²SCAN is typically 0 to 15% below the measured edge of absorption, by our tests."], "structure": {"cell": {"a": 8.039}, "sites": [["Ba", "4a", 0, 0, 0], ["Sr", "4b", 0.5, 0.5, 0.5], ["Zn", "4c", 0.25, 0.25, 0.25], ["W", "4d", 0.75, 0.75, 0.75], ["O", "24g", 0.5111, 0.25, 0.25]], "relaxed_in": "r²SCAN", "starting_structure": "a calculated one from the Materials Project"}, "values": {"filled_shells": {"Ba 5p": {"electrons_per_atom": 5.9, "centre_eV": -10.23, "lower_mark_eV": -10.5, "upper_mark_eV": -8.4}, "Zn 3d": {"electrons_per_atom": 9.9, "centre_eV": -4.08, "lower_mark_eV": -5.2, "upper_mark_eV": -1.7}, "W 5d": {"electrons_per_atom": 3.1, "centre_eV": -4.21, "lower_mark_eV": -5.6, "upper_mark_eV": -3.0}, "O 2p": {"electrons_per_atom": 5.1, "centre_eV": -2.17, "lower_mark_eV": -5.0, "upper_mark_eV": -0.4}}, "shares_within_0.3_eV_of_the_valence_band_top_percent": {"O 2p": 89, "Zn 3d": 8, "the rest": 2}, "shares_within_0.3_eV_of_the_conduction_band_bottom_percent": {"W 5d": 62, "O 2p": 23, "Ba 5d": 5, "Sr 4d": 4, "the rest": 5}, "shares_of_the_highest_filled_state_percent": {"O 2p": 82, "Zn 3d": 16, "the rest": 2}, "shares_of_the_lowest_empty_state_percent": {"W 5d": 66, "O 2p": 16, "Ba 5d": 7, "Sr 4d": 6, "Zn 3d": 1, "the rest": 4}}, "ground_state": {"method": "r²SCAN", "program": "our DFT code", "energy_above_hull_meV_per_atom": 13, "magnetic_order": "none"}, "notes_on_the_results": {"notes": ["The highest energy at which Ba 5p holds most of the states is −9.89 eV, and the next band begins 3.70 eV above that."]}, "run_times": {"this_property": ["Our DFT code, r²SCAN single point with density of states, 2 runs (10 atoms, 6×6×6 k-mesh, 12×12×12 k-mesh for the density of states): 8 to 9 s each on 16 vCPUs (AMD EPYC).", "Of these, the runs added for the analysis of the shells (methods run: r²SCAN) used 2.4 vCPU-minutes.", "Of these, the runs added for the analysis of the band edges (methods run: r²SCAN) used 2.1 vCPU-minutes.", "A calculation may also rest on runs that weren't added for it."]}}